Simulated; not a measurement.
{"formula": "FeIBr5", "space_group": "C2/c", "property": "electric field gradients and quadrupole couplings", "method": {"name": "r²SCAN+U+rVV10 (U = 2.5 eV on Fe)", "program": "dft", "known_error": "In our tests on 74 crystals, none a known magnet or with a U, 83 quadrupole couplings lay typically 10% from the measured ones, but small ones can be far off, and in four salts with nearly degenerate d orbitals Fe's Mössbauer splittings were mostly 1.6 to 3 times too large."}, "notes": ["The gradients are for atoms at rest. Vzz is the tensor's principal value of largest size. A coupling is the size of eQVzz/h, for the isotope's tabulated quadrupole moment Q (Stone, IAEA, INDC(NDS)-0833, 2021). A site's number counts its element's sites in the structure's order.", "Spin–orbit coupling is left out, which can move the gradients at and beside I. In our tests it moved some heavy elements' by next to nothing, and Bi's in Bi₂Se₃ by over half.", "The gradients are those of the magnetic state, whose order, uneven filling of the orbitals or slight distortion can give a site a gradient or an asymmetry that the structure's symmetry forbids. Where it makes a site's atoms differ, the largest is given. An NQR line leaves out the hyperfine field of that order, which would split it.", "The remaining notes are on the crystal's structure and ground state.", "r²SCAN+U+rVV10 can choose the wrong magnetic order, or give one to a crystal that really has none."], "caution": "Some of these results are doubtful; see the notes after them.", "structure": {"cell": {"a": 10.251, "b": 10.154, "c": 9.646, "beta": 108.63}, "sites": [["Fe", "4e", 0, 0.2384, 0.25], ["I", "4c", 0.25, 0.25, 0], ["Br", "4e", 0, 0.7341, 0.25], ["Br", "8f", 0.1311, 0.4025, 0.1642], ["Br", "8f", 0.1248, 0.1121, 0.4431]], "relaxed_in": "r²SCAN+U+rVV10 (U = 2.5 eV on Fe)", "starting_structure": "a calculated one from the Alexandria database"}, "values": {"sites": {"Fe": {"Vzz_1e21_V_per_m2": 7.11, "asymmetry": 0.52}, "I": {"Vzz_1e21_V_per_m2": -122, "asymmetry": 0.88, "isotope": "127I", "quadrupole_coupling_size_MHz": 2037, "highest_NQR_line_MHz": 550}, "Br1": {"Vzz_1e21_V_per_m2": 65.0, "asymmetry": 0.01, "Vzz_axis": "towards a neighbouring I", "isotope": "79Br", "quadrupole_coupling_size_MHz": 486, "highest_NQR_line_MHz": 243}, "Br2": {"Vzz_1e21_V_per_m2": 37.3, "asymmetry": 0.9, "Vzz_axis": "at 72° to its shortest bond (to Fe)", "isotope": "79Br", "quadrupole_coupling_size_MHz": 279, "highest_NQR_line_MHz": 157}, "Br3": {"Vzz_1e21_V_per_m2": 20.3, "asymmetry": 0.29, "Vzz_axis": "towards a neighbouring Fe", "isotope": "79Br", "quadrupole_coupling_size_MHz": 151, "highest_NQR_line_MHz": 76.7}}}, "ground_state": {"method": "r²SCAN+U+rVV10", "program": "dft", "energy_above_hull_meV_per_atom": 109, "magnetic_order": "antiferromagnetic"}, "notes_on_the_results": {"notes": ["By Löwdin's projections, Br1's p orbital along the axis of Vzz holds 1.39 electrons, and the two across it 1.95 each on average; Br2's p orbital along the axis of Vzz holds 1.53 electrons, and the two across it 1.87 each on average; Br3's p orbital along the axis of Vzz holds 1.71 electrons, and the two across it 1.88 each on average. These counts move charge from anions to cations, so they compare only between sites with like neighbours, and to about 0.03 electron. In our tests such counts followed large changes of a gradient, but not always those of about 10%.", "At Fe and I, a coarser mesh of k-points may change the gradient by up to a quarter, or by 0.04 × 10²¹ V/m² where it is small.", "Where the asymmetry is near 1, Vzz's sign and axis say little.", "The remaining notes are on the crystal's structure and ground state.", "The crystal's relaxation moved far from the starting structure.", "The electrons with a U may settle in several states, and this is the lowest that a search found in this cell.", "The crystal comes out as a metal with its U, which suits insulators: a U favours moments, and an order of charges or orbitals that would open a gap can be missed."]}, "run_times": {"this_property": ["r²SCAN+U+rVV10 single point with electric field gradients, 2 runs (28 atoms, spin-polarised): 58 s (60 k-points) and 2.8 min (120 k-points) on 16 vCPUs.", "r²SCAN+U+rVV10 single point (28 atoms, 96 k-points, spin-polarised): 3.1 min on 16 vCPUs (Intel Xeon).", "Together these used 1.8 vCPU-hours."]}}